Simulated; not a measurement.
{"formula": "CsCeSe2", "space_group": "P6_3/mmc", "property": "magnetic ground state among collinear orders", "method": {"name": "r²SCAN+rVV10", "program": "dft", "known_error": "On compounds of Ce, Yb and the actinides in our tests, it told rightly whether a magnet has a net moment or is an antiferromagnet in 29 of 41, and gave moments to 30 of 43 that have no magnetic order. Its competing phases and elements may have used any of our builds. Put on one zero, their energies agreed within 0.13 meV per atom in nine of ten, but about one magnetic run in fifty ended in another state."}, "notes": ["The moments are spins alone, and a site's is that within a sphere whose radius is about 0.4 of its atom's shortest bond.", "r²SCAN leaves the 4f electron of trivalent Ce at the Fermi level, which can make an insulator a metal. A partly filled 4f shell has several states in r²SCAN, and a calculation can end in one that is up to 0.1 eV per atom above the lowest.", "The nearest spins form triangles, whose three spins can't all be opposed. So a non-collinear order, which this search leaves out, may be lower.", "The moment on Ce is the spin alone, without the orbital moment, which opposes the spin and is usually larger."], "caution": "Some of these results are doubtful; see the notes after them.", "values": {"magnetic_order": "antiferromagnetic", "kind_of_order_is_decided_in_this_method": false, "net_moment_μB_per_formula_unit": 0.0, "site_moments_μB": {"Ce": [1.02, -1.02]}, "list_of_orders": [{"order": "the ground state's order (spins opposed in 2/3 of the Ce–Ce pairs at 4.40 Å and all at 8.30 Å)", "energy_meV_per_magnetic_atom": -0.4}, {"order": "spins opposed in 2/3 of the Ce–Ce pairs at 4.40 Å and half at 8.30 Å", "energy_meV_per_magnetic_atom": -0.4}, {"order": "spins opposed in 2/3 of the Ce–Ce pairs at 4.40 Å and none at 8.30 Å", "energy_meV_per_magnetic_atom": -0.4}, {"order": "spins opposed in none of the Ce–Ce pairs at 4.40 Å and half at 8.30 Å", "energy_meV_per_magnetic_atom": 0.0}, {"order": "parallel spins", "energy_meV_per_magnetic_atom": 0}]}, "structure": {"cell": {"a": 4.403, "c": 16.605}, "sites": [["Cs", "2c", "1/3", "2/3", 0.25], ["Ce", "2a", 0, 0, 0], ["Se", "4f", "1/3", "2/3", 0.596]], "relaxed_in": "r²SCAN+rVV10", "starting_structure": "a calculated one from the Open Quantum Materials Database"}, "ground_state": {"method": "r²SCAN+rVV10", "program": "dft", "energy_above_hull_meV_per_atom": 0}, "notes_on_the_results": {"notes": ["By their coarse meshes of k-points, the list's energies can be several meV off.", "The lowest orders that were compared lie within 1 meV per magnetic atom of each other, so in this method the crystal would order only below about 10 K, if at all, unless other pairs of spins couple more strongly.", "The magnetic order is undecided, since the lowest states are too close to rank with confidence. One of them has a net moment of 1.0 μB per formula unit, and the values are for another. Spins are opposed in 2/3 of the Ce–Ce pairs at 4.40 Å. The spins form alternating (102) layers, 3.5 Å apart.", "This is the lowest state found from seven collinear starts. The list's distances and energies, per Ce, are from rougher runs with fewer k-points, on the structure relaxed from parallel spins. With the full k-points, and relaxed only where that promised a gain, this state lies 0.4 meV per Ce below parallel spins. Relaxing this order promised next to no gain, so its structure is the one to which the parallel start relaxed. The gap depends on the order: in r²SCAN+rVV10 and on the same k-points, another state, with a net moment of 1.0 μB per formula unit, has a gap that is 0.07 eV narrower. The list leaves out further states, from 0.0 up.", "Beside the open 4f shell of trivalent Ce, the gap in r²SCAN+rVV10 usually opens at the 4f levels, and one of this size was typically a third of HSE06's in our tests."]}}